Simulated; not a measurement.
{"series": "Loss of OH from As(OH)ₙ as a radical, in the gas", "what_changes": "the number of ligands, n", "about": "These values are gathered from the members' own records, and the series may have further members that aren't given here. A pair of members is compared in the methods that have both. The methods disagree on it if two put it in opposite orders, each by more than any stated margin, and it's otherwise too close to tell if one is within that margin. Signs are counted likewise. A percentage is null where the mean size is within the margin. Agreement between methods doesn't show that they're right.", "quantities": [{"quantity": "the reaction's enthalpy at 298 K, in kJ/mol", "methods_and_checks": ["Single points, in Gaussian bases, on PBE0-D3(BJ) structures, with shared vibrational and spin–orbit terms. CCSD(T) is in a triple-zeta basis, with MP2's correction to quadruple zeta. A member may never have been made. The check that follows covers only the members that are marked as within it. On 36 measured main-group bond enthalpies (nearly all to H, halogens or alkyls, and none of them to Ga or In), ωB97M-V is off by a mean of 10 kJ/mol (3.1%), and passes the marks that were set beforehand."], "members": [{"member": "As(OH)3", "ωB97M-V": 381.3, "PBE0-D3(BJ)": 371.2, "r²SCAN-D4": 372.0, "ωB97M(2)": 388.8, "CCSD(T)": 381.2}, {"member": "As(OH)2", "ωB97M-V": 346.4, "PBE0-D3(BJ)": 339.9, "r²SCAN-D4": 341.8, "ωB97M(2)": 350.9, "CCSD(T)": 339.7}, {"member": "As(OH)", "ωB97M-V": 316.4, "PBE0-D3(BJ)": 313.9, "r²SCAN-D4": 318.3, "ωB97M(2)": 317.2, "CCSD(T)": 301.8}], "agreement": {"margin": 4.0, "all methods": {"on_each_member's_sign": {"agree": 3, "disagree": 0}, "on_each_pair's_order": {"agree": 3, "disagree": 0}}, "PBE0-D3(BJ) against ωB97M-V": {"on_each_member's_sign": {"agree": 3, "disagree": 0}, "on_each_pair's_order": {"agree": 3, "disagree": 0}, "mean_difference": -6.37, "mean_absolute_difference_as_percent_of_the_mean_size": 1.8, "mean_absolute_difference_in_changes_between_members_as_percent_of_their_mean_size": 11.7}, "r²SCAN-D4 against ωB97M-V": {"on_each_member's_sign": {"agree": 3, "disagree": 0}, "on_each_pair's_order": {"agree": 3, "disagree": 0}, "mean_difference": -4.0, "mean_absolute_difference_as_percent_of_the_mean_size": 1.5, "mean_absolute_difference_in_changes_between_members_as_percent_of_their_mean_size": 17.3}, "ωB97M(2) against ωB97M-V": {"on_each_member's_sign": {"agree": 3, "disagree": 0}, "on_each_pair's_order": {"agree": 3, "disagree": 0}, "mean_difference": 4.27, "mean_absolute_difference_as_percent_of_the_mean_size": 1.2, "mean_absolute_difference_in_changes_between_members_as_percent_of_their_mean_size": 10.3}, "CCSD(T) against ωB97M-V": {"on_each_member's_sign": {"agree": 3, "disagree": 0}, "on_each_pair's_order": {"agree": 3, "disagree": 0}, "mean_difference": -7.13, "mean_absolute_difference_as_percent_of_the_mean_size": 2.0, "mean_absolute_difference_in_changes_between_members_as_percent_of_their_mean_size": 22.3}}}, {"quantity": "the length of the bond that breaks, in Å", "methods_and_checks": ["Relaxed in PBE0-D3(BJ), in the DFT code. On 33 measured gas-phase bond lengths, PBE0-D3(BJ) is off by a mean of 0.009 Å (0.5%), and passes the marks that were set beforehand."], "members": [{"member": "As(OH)3", "PBE0-D3(BJ)": 1.794}, {"member": "As(OH)2", "PBE0-D3(BJ)": 1.795}, {"member": "As(OH)", "PBE0-D3(BJ)": 1.782}]}]}